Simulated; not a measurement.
{"material": "amorphous SiO₂/largely crystalline HfO₂ with an oxide layer of 75% Ga and 25% Mo", "family": "dipole layers between amorphous silica and largely crystalline hafnia", "design": {"dopant": "Mo", "codopant": "Ga", "share": 75}, "added_cations_1e14_per_cm2": {"Ga": 5.44, "Mo": 1.81}, "method": "Learned potentials made this structure. NEP89 quenched the two films, and PET-MAD relaxed them, and then, with every mass set to 25 u, melted the middle of the stack at 5000 K, held it at 3200 K for 4.5 ps, cooled it to 1400 K in 9 ps and then to 100 K, and relaxed it. r²SCAN at 500 eV (PAW, Γ point, dipole correction) then relaxed it for up to 12 steps, towards 0.12 eV/Å. Atoms tagged 0 stayed where the potentials put them, and those tagged 2 moved as one body. The undoped stacks' and crystalline oxides' values were calculated beforehand in the DFT code, with the same PAW files. A threshold shift is the vacuum step of a blank, which is the same stack with a layer of HfO₂, less this stack's.", "check_against_measurements": "This method missed its check: for six elements, differences between mean shifts were 0.32 V off, where 0.25 was allowed and predicting no change gives 0.44. That supports a large change's direction, and not its size. The other quantities are unchecked. No measured shift was compared for Ga. No measured shift was compared for Mo.", "limits": "There is no silicon channel, gate metal or fixed charge, and the layer was put at the interface by hand. The potentials have no explicit long-range electrostatics. PET-MAD's energies favour large dipoles more than r²SCAN's do, so it probably exaggerates differences between layers. The slab's free faces can set its gap. The melt's height is fixed by an assumed volume for each oxide, which the added thickness mostly repeats.", "note": "This is one small glass. Its step scatters from glass to glass by 0.6 to 1.2 V, depending on the layer, so only the mean of many is a prediction. A state's shares are as the DFT code divides it among the atoms, and another division would give other shares.", "zero_of_the_shifts": "The blank only adds HfO₂ to HfO₂, which should shift nothing, yet its vacuum step lies 0.26 ± 0.05 V from that of the stack with no layer, for an unknown cause. So the zero of these shifts is unsure by about that much, and those from the blank were mostly more negative than the measured ones.", "threshold_shift_of_all_cells_V": {"mean": 0.204, "standard_error": 0.068, "cells": 126, "mean_from_the_stack_with_no_layer": 0.467}, "left_out_of_the_mean_because": "the gap was under 0.2 eV", "r2SCAN": {"vacuum_step_hafnia_less_silica_eV": -2.374, "slab_gap_eV": 0.028, "highest_filled_state_shares": {"O": 0.95, "Si": 0.05, "Hf": 0.0, "Ga": 0.0, "Mo": 0.0}, "lowest_empty_state_shares": {"O": 0.37, "Si": 0.0, "Hf": 0.04, "Ga": 0.02, "Mo": 0.57}, "threshold_shift_V": 0.803, "largest_force_left_eV_per_angstrom": 0.117, "dopants": {"Ga": {"effective_coordination_number": 3.98, "oxygen_bond_angstrom": 1.859, "share_of_its_oxygens_on_Si": 0.52, "share_of_its_oxygens_on_Hf": 0.48}, "Mo": {"effective_coordination_number": 3.62, "oxygen_bond_angstrom": 1.784, "share_of_its_oxygens_on_Si": 0.11, "share_of_its_oxygens_on_Hf": 0.33}}, "Si_O_Si_bridges": 41, "oxygens_on_one_Si": 14, "O_O_bonds": 0}, "structure_from_the_learned_potentials": {"cell_angstrom": [10.5, 10.5, 29.0], "elements": "O Si Si O O Si Si O O Si O O O O O O Si Si O O O O O Si O O O O O Si O O Si Si Si O O O O O Si O Si O O Si O Si O O O O O O Si Si Si O Si O Si O O O O O Si Si Si O O O O O O O Hf O O Hf Hf O Hf O Hf O O Hf O O O Hf O O Hf O Hf O O Hf O O O O Hf O O O Hf Hf O O O Hf O Hf O Hf O O O Hf O Hf O Hf O O O Hf O O Hf O O Hf O Hf O O O Hf O O O O Ga Ga O Ga O Ga O O O Mo O O O Ga O Mo O O Ga O O", "tags": "01110110100100100000110011110000010110001101001101000110001101001101100012212112121121211212222111121122221221122221211121122112121112212211212211111111111111111111111", "positions_angstrom": [[3.617, 1.126, 7.358], [1.615, 1.252, 10.835], [8.223, 10.491, 11.459], [8.373, 1.192, 10.333], [2.63, 7.328, 5.531], [6.796, 2.618, 13.67], [4.564, 8.458, 12.75], [6.095, 4.151, 5.768], [8.408, 5.643, 13.748], [1.507, 3.139, 6.154], [9.418, 0.23, 5.985], [1.815, 8.23, 9.956], [2.141, 4.634, 5.915], [0.182, 6.115, 5.977], [6.153, 2.942, 10.148], [10.441, 2.784, 5.821], [6.279, 2.517, 5.958], [1.749, 6.162, 6.307], [7.219, 9.412, 6.836], [8.988, 1.961, 7.908], [3.065, 8.054, 12.36], [1.911, 1.728, 15.075], [2.459, 2.173, 5.257], [8.832, 9.543, 6.937], [5.44, 2.075, 12.859], [5.504, 10.49, 10.623], [9.613, 10.446, 12.257], [0.535, 8.304, 12.346], [9.32, 8.074, 6.541], [2.61, 7.685, 8.626], [4.846, 8.746, 6.298], [6.202, 2.205, 7.557], [6.778, 5.261, 6.758], [7.713, 5.22, 15.088], [9.443, 6.507, 6.913], [0.346, 1.158, 9.83], [7.098, 0.257, 12.589], [1.699, 2.822, 7.748], [9.465, 6.393, 8.544], [7.808, 2.2, 5.506], [10.072, 9.228, 13.228], [5.576, 8.072, 11.548], [3.26, 8.761, 6.074], [10.133, 6.181, 11.179], [5.09, 1.649, 5.241], [9.194, 1.832, 6.283], [2.842, 1.715, 9.896], [1.854, 8.697, 11.478], [9.324, 9.931, 8.436], [7.704, 6.208, 10.758], [3.969, 6.852, 8.94], [2.619, 8.9, 7.552], [6.53, 4.688, 8.258], [1.953, 10.329, 11.511], [5.531, 0.573, 12.174], [3.077, 2.262, 8.385], [6.088, 8.315, 7.204], [6.265, 6.781, 6.714], [9.106, 5.708, 9.989], [4.27, 5.28, 16.412], [3.602, 1.123, 5.727], [4.541, 10.1, 12.998], [8.343, 5.433, 6.414], [1.749, 6.509, 7.914], [7.77, 9.171, 10.643], [7.108, 6.564, 15.872], [5.746, 3.326, 8.635], [9.453, 0.939, 9.061], [6.166, 8.957, 10.31], [5.972, 8.356, 8.836], [3.092, 10.142, 5.224], [4.138, 3.494, 8.485], [6.444, 4.105, 14.641], [0.265, 7.827, 21.752], [0.313, 9.578, 23.707], [9.633, 9.243, 19.378], [1.679, 9.577, 22.232], [1.57, 8.016, 18.027], [1.805, 2.841, 17.466], [6.928, 2.57, 22.251], [8.054, 9.927, 18.329], [5.517, 0.825, 21.762], [5.438, 4.454, 19.611], [5.845, 9.737, 15.638], [9.52, 4.321, 23.343], [4.309, 6.321, 19.201], [8.372, 9.574, 23.773], [0.293, 7.608, 19.632], [9.512, 6.327, 18.867], [8.039, 4.32, 21.964], [5.123, 7.868, 14.174], [6.928, 6.071, 22.25], [3.115, 9.575, 23.767], [8.374, 6.074, 23.772], [1.679, 2.576, 22.23], [6.803, 9.747, 20.046], [5.527, 7.881, 19.586], [4.422, 2.146, 16.102], [7.015, 7.944, 18.186], [6.931, 9.572, 22.246], [2.701, 7.535, 15.67], [4.296, 9.483, 19.959], [5.558, 2.57, 23.723], [5.512, 4.32, 21.764], [1.678, 6.077, 22.232], [2.794, 7.827, 21.948], [10.409, 7.108, 15.797], [8.043, 7.822, 21.959], [9.518, 7.823, 23.342], [1.702, 4.168, 19.222], [6.755, 6.118, 20.053], [5.514, 7.816, 21.764], [8.373, 2.57, 23.776], [9.52, 0.824, 23.341], [5.559, 6.069, 23.723], [1.058, 8.629, 16.044], [0.263, 4.326, 21.751], [5.396, 0.816, 19.641], [1.413, 5.281, 17.438], [1.247, 0.334, 17.747], [0.315, 2.576, 23.708], [2.908, 9.632, 18.536], [3.574, 3.897, 19.151], [4.261, 4.324, 23.345], [5.558, 9.573, 23.714], [3.17, 6.431, 17.462], [9.044, 1.127, 18.735], [2.796, 0.824, 21.946], [6.57, 4.518, 18.002], [4.261, 7.823, 23.345], [2.951, 10.008, 16.274], [7.116, 1.703, 14.952], [0.208, 0.691, 19.583], [2.792, 4.329, 21.949], [0.314, 6.074, 23.709], [7.357, 8.461, 15.142], [0.267, 0.83, 21.751], [4.263, 0.823, 23.343], [1.551, 9.574, 20.102], [1.21, 2.432, 20.056], [8.045, 0.823, 21.956], [7.757, 6.072, 18.025], [3.116, 2.576, 23.759], [3.116, 6.077, 23.764], [0.287, 9.706, 14.568], [1.894, 5.053, 12.243], [4.245, 8.706, 15.704], [4.637, 3.896, 15.399], [4.304, 8.26, 17.632], [7.8, 3.212, 10.787], [1.449, 2.325, 12.097], [0.137, 5.328, 16.038], [1.577, 6.035, 20.091], [8.799, 4.812, 16.279], [8.486, 9.339, 16.409], [2.538, 1.5, 16.635], [3.497, 3.766, 13.956], [0.737, 4.276, 14.62], [6.207, 2.594, 20.09], [5.96, 1.024, 16.161], [3.743, 0.985, 18.428], [1.839, 3.755, 13.27], [9.065, 4.077, 9.893], [6.443, 0.694, 17.882], [8.722, 6.622, 12.257], [7.909, 3.032, 12.614], [8.661, 8.335, 13.485]]}, "structure_after_r2SCAN": {"cell_angstrom": [10.5, 10.5, 29.0], "elements": "O Si Si O O Si Si O O Si O O O O O O Si Si O O O O O Si O O O O O Si O O Si Si Si O O O O O Si O Si O O Si O Si O O O O O O Si Si Si O Si O Si O O O O O Si Si Si O O O O O O O Hf O O Hf Hf O Hf O Hf O O Hf O O O Hf O O Hf O Hf O O Hf O O O O Hf O O O Hf Hf O O O Hf O Hf O Hf O O O Hf O Hf O Hf O O O Hf O O Hf O O Hf O Hf O O O Hf O O O O Ga Ga O Ga O Ga O O O Mo O O O Ga O Mo O O Ga O O", "tags": "01110110100100100000110011110000010110001101001101000110001101001101100012212112121121211212222111121122221221122221211121122112121112212211212211111111111111111111111", "positions_angstrom": [[3.617, 1.126, 7.358], [1.626, 1.157, 10.746], [8.219, 10.477, 11.407], [8.397, 1.185, 10.306], [2.63, 7.328, 5.531], [6.69, 2.368, 13.558], [4.548, 8.24, 12.644], [6.095, 4.151, 5.768], [7.761, 5.924, 13.697], [1.507, 3.139, 6.154], [9.418, 0.23, 5.985], [1.727, 8.236, 9.898], [2.141, 4.634, 5.915], [0.182, 6.115, 5.977], [6.154, 2.904, 10.137], [10.441, 2.784, 5.821], [6.279, 2.517, 5.958], [1.749, 6.162, 6.307], [7.219, 9.412, 6.836], [8.988, 1.961, 7.908], [3.046, 7.937, 12.219], [1.746, 1.286, 14.794], [2.459, 2.173, 5.257], [8.832, 9.543, 6.937], [5.296, 1.914, 12.761], [5.412, 10.36, 10.586], [9.592, 10.412, 12.226], [0.531, 8.272, 12.313], [9.32, 8.074, 6.541], [2.61, 7.685, 8.626], [4.846, 8.746, 6.298], [6.202, 2.205, 7.557], [6.778, 5.261, 6.758], [7.359, 4.971, 14.922], [9.443, 6.507, 6.913], [0.383, 1.056, 9.737], [7.063, 0.281, 12.489], [1.699, 2.822, 7.748], [9.465, 6.393, 8.544], [7.808, 2.2, 5.506], [9.983, 9.139, 13.15], [5.649, 7.936, 11.511], [3.26, 8.761, 6.074], [10.0, 6.122, 11.229], [5.09, 1.649, 5.241], [9.194, 1.832, 6.283], [2.876, 1.666, 9.878], [1.827, 8.65, 11.418], [9.324, 9.931, 8.436], [7.618, 6.126, 10.615], [3.969, 6.852, 8.94], [2.619, 8.9, 7.552], [6.53, 4.688, 8.258], [1.992, 10.279, 11.491], [5.454, 0.414, 12.122], [3.077, 2.262, 8.385], [6.088, 8.315, 7.204], [6.265, 6.781, 6.714], [9.074, 5.655, 9.946], [4.051, 4.774, 16.262], [3.602, 1.123, 5.727], [4.594, 9.862, 12.996], [8.343, 5.433, 6.414], [1.749, 6.509, 7.914], [7.763, 9.147, 10.621], [6.719, 6.149, 15.887], [5.746, 3.326, 8.635], [9.461, 0.927, 9.031], [6.166, 8.886, 10.293], [5.972, 8.356, 8.836], [3.092, 10.142, 5.224], [4.138, 3.494, 8.485], [6.22, 3.815, 14.468], [-0.022, 7.279, 21.488], [0.026, 9.03, 23.443], [9.39, 8.722, 19.143], [1.392, 9.029, 21.968], [1.348, 7.529, 17.773], [1.515, 2.351, 17.206], [6.641, 2.022, 21.986], [7.808, 9.392, 18.089], [5.23, 0.277, 21.498], [5.172, 3.913, 19.338], [5.736, 9.281, 15.466], [9.233, 3.773, 23.078], [4.059, 5.804, 18.963], [8.085, 9.026, 23.508], [0.071, 7.085, 19.356], [9.299, 5.834, 18.536], [7.752, 3.772, 21.7], [5.014, 7.473, 14.006], [6.641, 5.523, 21.986], [2.828, 9.027, 23.502], [8.087, 5.526, 23.508], [1.392, 2.028, 21.965], [6.543, 9.235, 19.817], [5.254, 7.374, 19.351], [4.24, 1.678, 15.883], [6.806, 7.442, 18.075], [6.644, 9.024, 21.982], [2.559, 7.085, 15.458], [4.036, 8.979, 19.754], [5.271, 2.022, 23.458], [5.225, 3.772, 21.5], [1.391, 5.529, 21.968], [2.507, 7.279, 21.684], [10.246, 6.746, 15.456], [7.756, 7.274, 21.694], [9.231, 7.275, 23.078], [1.436, 3.606, 18.92], [6.487, 5.562, 19.816], [5.227, 7.268, 21.499], [8.086, 2.022, 23.511], [9.233, 0.275, 23.077], [5.272, 5.52, 23.459], [0.911, 8.23, 15.83], [-0.024, 3.777, 21.486], [5.153, 0.301, 19.387], [1.164, 4.83, 17.168], [1.01, -0.208, 17.474], [0.028, 2.028, 23.444], [2.688, 9.157, 18.313], [3.31, 3.368, 18.899], [3.974, 3.776, 23.08], [5.27, 9.024, 23.449], [2.925, 5.95, 17.222], [8.81, 0.602, 18.454], [2.509, 0.276, 21.682], [6.343, 3.958, 17.763], [3.974, 7.275, 23.08], [2.796, 9.537, 16.042], [6.955, 1.441, 14.848], [-0.042, 0.157, 19.3], [2.505, 3.781, 21.684], [0.027, 5.526, 23.444], [7.189, 7.922, 14.873], [-0.02, 0.282, 21.486], [3.976, 0.275, 23.078], [1.303, 9.04, 19.849], [0.959, 1.888, 19.802], [7.758, 0.274, 21.691], [7.478, 5.561, 17.855], [2.829, 2.027, 23.495], [2.828, 5.529, 23.499], [0.076, 9.511, 14.57], [1.862, 5.022, 12.103], [4.117, 8.252, 15.544], [4.445, 3.415, 15.234], [4.109, 7.786, 17.446], [7.798, 3.17, 10.765], [1.3, 2.255, 11.926], [-0.107, 4.982, 15.802], [1.304, 5.493, 19.822], [8.559, 4.473, 15.923], [8.274, 8.74, 16.219], [2.304, 1.013, 16.355], [3.309, 3.5, 13.799], [0.498, 4.022, 14.334], [5.962, 2.069, 19.85], [5.796, 0.583, 15.934], [3.502, 0.498, 18.213], [1.707, 3.67, 13.05], [9.086, 4.022, 9.882], [6.221, 0.19, 17.665], [8.508, 6.632, 12.138], [7.831, 2.952, 12.605], [8.559, 8.254, 13.268]]}, "run_times": ["melt and quench of 2 cells with the learned potential PET-MAD, 64 runs (167 atoms): 2,276 to 6,122 s each on 4 vCPUs (AMD EPYC, Intel Xeon).", "r²SCAN relaxation, 128 runs (167 atoms): 87 to 890 s each on 16 vCPUs (AMD EPYC, Intel Xeon).", "HSE06 single point, 4 runs (167 atoms): 673 to 1,024 s each on 16 vCPUs (AMD EPYC, Intel Xeon)."]}